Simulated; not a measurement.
{"formula": "Cu2Al2Te3S", "space_group": "C2", "property": "Seebeck coefficient against doping and temperature", "of": {"carriers": "holes"}, "method": {"name": "Boltzmann equation at a constant relaxation time, on HSE06's bands with spin–orbit coupling, as our own script fitted them to its levels and r²SCAN's", "program": "The DFT code and BoltzTraP2 26.3.1"}, "notes": ["BoltzTraP2 interpolated the bands from 314 k-points that symmetry leaves distinct, and misses further points near the edges by about 1 meV.", "Each mass is that of one parabolic band with as many holes and the same conductivity or Seebeck coefficient.", "The values without an axis are for grains of all orientations side by side. In so low a symmetry the axes are the conductivity's principal ones, which are found anew at each doping and temperature.", "While one sign of carrier conducts, the coefficient depends on how the relaxation time changes with energy, and not on its length. The second set of values has scattering in proportion to the density of states, which in doped crystals missed measurements by more, nearly always falling short, and sometimes had the wrong sign.", "Doping only moves the Fermi level in the static crystal's bands, which is crude at 10²¹ per cm³. Phonon drag and polarons are left out, and whether the crystal can be so doped or so heated isn't calculated.", "The remaining notes are on the crystal's structure and ground state.", "r²SCAN+rVV10 puts Cu's and Ag's filled d levels too high, so such a compound's gap is typically 0.6 to 1.1 eV too narrow, and can close."], "caution": "Some of these results are doubtful; see the notes after them.", "values": {"net_doping_per_cm3": [1e+18, 1e+19, 1e+20, 1e+21], "seebeck_coefficient_microvolt_per_K": {"300 K": [411, 226, 110, 54], "600 K": [562, 368, 204, 102], "900 K": [658, 462, 278, 137]}, "seebeck_coefficient_with_scattering_by_density_of_states_microvolt_per_K": {"300 K": [328, 142, 32, -2], "600 K": [444, 250, 91, 14], "900 K": [525, 329, 150, 36]}, "seebeck_coefficient_by_axis_microvolt_per_K": {"best conducting": {"300 K": [399, 212, 89, 46], "600 K": [532, 339, 176, 90], "900 K": [627, 431, 250, 126]}, "second": {"300 K": [423, 241, 120, 58], "600 K": [577, 383, 213, 106], "900 K": [669, 472, 286, 141]}, "third": {"300 K": [443, 264, 149, 60], "600 K": [617, 422, 245, 110], "900 K": [700, 503, 312, 145]}}, "conductivity_over_relaxation_time_1e18_per_ohm_m_s": {"300 K": [0.059, 0.55, 4.2, 31], "600 K": [0.044, 0.43, 3.8, 29], "900 K": [0.036, 0.35, 3.4, 27]}, "conductivity_over_relaxation_time_by_axis_1e18_per_ohm_m_s": {"best conducting": {"300 K": [0.11, 0.99, 6.3, 33], "600 K": [0.067, 0.65, 5.3, 31], "900 K": [0.047, 0.47, 4.2, 29]}, "second": {"300 K": [0.045, 0.43, 3.8, 30], "600 K": [0.038, 0.38, 3.6, 29], "900 K": [0.033, 0.33, 3.2, 27]}, "third": {"300 K": [0.023, 0.23, 2.5, 29], "600 K": [0.026, 0.26, 2.7, 28], "900 K": [0.026, 0.26, 2.7, 25]}}, "fermi_level_below_the_valence_band_top_eV": {"300 K": [-0.06, 0.01, 0.11, 0.31], "600 K": [-0.19, -0.07, 0.07, 0.29], "900 K": [-0.36, -0.18, 0.01, 0.25]}, "conductivity_mass_in_electron_masses": {"300 K": [0.48, 0.51, 0.67, 0.92], "600 K": [0.65, 0.66, 0.73, 0.96], "900 K": [0.79, 0.8, 0.84, 1.0]}, "seebeck_mass_in_electron_masses": {"300 K": [0.53, 0.56, 0.87, 1.8], "600 K": [0.85, 0.88, 1.1, 1.8], "900 K": [1.2, 1.2, 1.3, 1.8]}, "highest_power_factor_over_relaxation_time_1e10_W_per_m_K2_s": {"300 K": 9.0, "600 K": 30, "900 K": 50}, "doping_at_that_power_factor_per_cm3": {"300 K": 1e+21, "600 K": 1e+21, "900 K": 1e+21}, "seebeck_coefficient_at_that_power_factor_microvolt_per_K": {"300 K": 54, "600 K": 102, "900 K": 137}, "with_a_coefficient_of_at_least_100_microvolt_per_K": {"highest_power_factor_over_relaxation_time_1e10_W_per_m_K2_s": {"300 K": 5.6}, "doping_at_that_power_factor_per_cm3": {"300 K": 1e+20}, "seebeck_coefficient_at_that_power_factor_microvolt_per_K": {"300 K": 101}}, "gap_of_these_bands_eV": 1.95}, "structure": {"cell": {"a": 12.879, "b": 5.823, "c": 5.836, "beta": 116.21}, "sites": [["Cu", "4c", 0.1137, 0, 0.8369], ["Al", "4c", 0.1178, 0.4522, 0.387], ["Te", "2a", 0, 0.7277, 0], ["Te", "4c", 0.2496, 0.7212, 0.7611], ["S", "2b", 0, 0.229, 0.5]], "relaxed_in": "r²SCAN+rVV10", "starting_structure": "a calculated one from the Open Quantum Materials Database"}, "ground_state": {"method": "r²SCAN+rVV10", "program": "dft", "energy_above_hull_meV_per_atom": 33, "magnetic_order": "none"}, "notes_on_the_results": {"notes": ["The bands are r²SCAN's, corrected by a fit to HSE06's own levels at 53 k-points. Near the edges the fit misses a point that is left out of it by about 4 meV, on average.", "The bands have a gap of 1.95 eV, against a gap of 1.39 eV in r²SCAN with spin–orbit coupling.", "Within 0.3 eV of their top, the valence bands have maxima at Γ (one valley) and at Γ (one valley, 0.11 eV lower).", "The highest power factor is sought among the dopings of 10¹⁷ to 10²¹ per cm³ that give the coefficient the carriers' own sign, and leave the Fermi level within 0.5 eV of the gap. At 300, 600 and 900 K it is still rising at one of those limits. At 300 K its coefficient is under 100 μV/K in size, so the carriers' own conduction of heat would leave a poor thermoelectric."], "on_the_method": {"known_error": "In our only tests with gaps over 1 eV in r²SCAN, on three oxides and TiCoSb, whose gaps reach 2.2 eV, it fell short of all 14 measured coefficients, typically by a third."}}, "run_times": {"this_property": ["r²SCAN single point, 2 runs (8 atoms): 8 s (48 k-points) and 55 s (200 k-points) on 4 vCPUs.", "r²SCAN single point with band energies, 2 runs (8 atoms, 48 k-points): 7 s (bands at 20 k-points) and 31 s (bands at 106 k-points) on 4 vCPUs.", "r²SCAN+SOC single point with band energies, 8 runs (8 atoms, 48 k-points): from 8 s (bands at 4 k-points) to 36 s (bands at 106 k-points) on 16 vCPUs (AMD EPYC), summing to 2.9 min.", "Gaussian-process model of a hybrid's correction to the bands, 3 runs: 2 s each on 4 vCPUs (AMD EPYC), summing to 6 s.", "HSE06+SOC single point with band energies, 2 runs (8 atoms, 16 k-points, light settings): 3.1 min (bands at 20 k-points) and 4.2 min (bands at 26 k-points) on 16 vCPUs (AMD EPYC).", "BoltzTraP2, band interpolation and Boltzmann transport (8 atoms, 14 bands, 314 irreducible k-points): 24 s on 4 vCPUs (AMD EPYC).", "BoltzTraP2, band interpolation and search for valleys (8 atoms, 14 bands, 314 irreducible k-points): 18 s on 4 vCPUs (AMD EPYC).", "Together these used 2.9 vCPU-hours."]}}